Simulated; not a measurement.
{"formula": "MgSiO3", "space_group": "R-3", "property": "point defect", "of": {"defect": "interstitial H"}, "method": {"name": "HSE06 supercell at one k-point, with the atoms held where r²SCAN left them after a search in PBEsol, and corrected for its size", "program": "VASP 6.6.1, with our DFT code for the band gap and the permittivities, and pydefect 0.10.1 for the correction", "known_error": "Hydrogen's levels were 0.09 eV from measured ones on average in eight semiconductors, though in wide gaps it came out deep where a shallow state is also seen."}, "notes": ["Charges from +1 to −1 were calculated, in a supercell of 80 atoms whose images lie 9.5 Å apart. There, at one mean-value k-point, away from Γ, VASP relaxed ten defect structures with PBEsol, and then, with r²SCAN, the best at each charge that the defect held. A relaxation stops, often at its first step in the second functional, once it is predicted to gain under 4 meV more in the first or 8 meV in the second, and that gain is counted. One that runs out of steps may have up to 50 meV left. The size correction (after Kumagai and Oba) uses a static permittivity of 9.2 to 9.3 by axis.", "Only its likeliest places were calculated, so a lower one may have been missed. Only the nearest neighbours are listed, so longer bonds may be left out.", "The remaining notes are on the crystal's structure and ground state.", "The gap in r²SCAN is typically 20 to 30% too narrow, by our tests."], "caution": "Some of these results are doubtful; see the notes after them.", "values": {"host_band_gap_eV": 8.13, "stable_charges": [1, -1], "transition_levels": [{"charges": "+1/-1", "above_valence_band_eV": 5.93, "below_conduction_band_eV": 2.21}]}, "structure": {"cell": {"a": 4.731, "c": 13.562}, "sites": [["Mg", "6c", 0, 0, 0.1404], ["Si", "6c", 0, 0, 0.3422], ["O", "18f", 0.0113, 0.3807, 0.9264]], "relaxed_in": "r²SCAN", "starting_structure": "a calculated one from the Materials Project"}, "ground_state": {"method": "r²SCAN", "program": "our DFT code", "energy_above_hull_meV_per_atom": 109, "magnetic_order": "none"}, "notes_on_the_results": {"notes": ["VASP then ran HSE06 on three of the defect's structures and on the perfect cell, with the atoms held. Those are the states that were stable in r²SCAN or might become so, and the hybrid hasn't tested any other charge. The valence-band top is the perfect cell's highest level, moved by r²SCAN's step from its k-point to the true top, and the gap of 8.1 eV is HSE06's by our DFT code.", "As the Fermi level rises through the gap, the defect's charge goes from +1 to −1. (+1/−1) lies 5.93 eV above the valence-band top and 2.21 eV below the conduction-band bottom. It takes more than one electron at once (negative U), and there the charge 0 lies 0.43 eV higher.", "Counting from the valence-band top, the study from r²SCAN's energies, in the same gap, has (+1/−1) at 5.89 eV.", "At a charge of +1, it has 1 O at 1.00 Å. At a charge of −1, it has 1 Si at 1.48 Å.", "HSE06 often makes so wide a gap too narrow, by a few tenths of an eV or, in the widest, by over 2 eV, so levels may lie further from one edge or both than is given, and one just inside the true gap may be missed.", "The remaining notes are on the crystal's structure and ground state.", "The crystal lies 109 meV per atom above another structure of this formula, a measured one (COD 1548551) in space group P2_1/c."]}, "run_times": {"this_property": ["Our DFT code, r²SCAN single point (10 atoms, 100 k-points): 5 s on 4 vCPUs (AMD EPYC).", "Our DFT code, HSE06 single point with band energies (10 atoms, 4×4×4 k-mesh, bands at 1 k-point): 11 s on 16 vCPUs (AMD EPYC).", "Our DFT code, r²SCAN single point with band energies (10 atoms, 6×6×6 k-mesh, bands at 4 k-points): 7 s on 4 vCPUs (AMD EPYC).", "Our DFT code, r²SCAN DFPT Γ-point phonons, permittivity and Born charges with their ground state (10 atoms, 100 k-points, further k-points of its own for the field's response): 11 s on 16 vCPUs (AMD EPYC).", "pydefect, finite-size charge corrections, 12 runs: 2 s each on 4 vCPUs (AMD EPYC), summing to 24 s.", "Its runs, timed or not, include those on the perfect crystal, and the semilocal search for the defect's structures."]}}